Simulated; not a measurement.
{"formula": "Fe2SiO4", "space_group": "Pnma", "property": "the elastic constants, and the bulk, shear and Young's moduli", "method": {"name": "small strains, starting from the crystal as relaxed in MS2", "program": "VASP 6.6.1", "run_in": "MS2", "as_run": ["VASP strained the relaxed crystal, in MS2."], "in_general": "The cell is strained slightly along each independent direction, its atoms are relaxed, and the elastic constants are read from the stresses, in the ground state's own method and magnetic order. The moduli are Hill's means for a dense polycrystal at 0 K. They say how a perfect crystal gives at first, and nothing of when it yields or breaks. Our DFT code, VASP or ABINIT gives the forces and stresses, and our own scripts fit the constants to them. Outside our DFT code they also relax the atoms, and they correct VASP's stress for its cutoff."}, "notes": ["VASP strained the relaxed crystal, in MS2."], "structure": {"cell": {"a": 9.939, "b": 5.753, "c": 4.601}, "sites": [["Fe", "4a", 0, 0, 0], ["Fe", "4c", 0.2318, 0.25, 0.4978], ["Si", "4c", 0.4062, 0.25, 0.9231], ["O", "4c", 0.0594, 0.25, 0.721], ["O", "4c", 0.4063, 0.25, 0.2754], ["O", "8d", 0.1633, 0.522, 0.2649]], "relaxed_in": "MS2", "starting_structure": "a measured one from the Crystallography Open Database"}, "values": {"bulk_modulus_in_GPa": 187, "shear_modulus_in_GPa": 95, "Young's_modulus_in_GPa": 243}, "notes_on_the_results": {"notes": ["Elastic constants in GPa (atoms relaxed under strains of about 1%, x along a and y in the plane of a and b): C₁₁ = 280, C₁₂ = 123, C₁₃ = 134, C₂₂ = 278, C₂₃ = 138, C₃₃ = 344, C₄₄ = 114, C₅₅ = 104, C₆₆ = 91.3.", "A polycrystal, by Hill's mean: bulk modulus 187 GPa, shear modulus 94.7 GPa, Young's modulus 243 GPa, Poisson's ratio 0.28."]}, "run_times": {"this_calculation": ["The learned potential PET-OMat, finite-difference Hessian to precondition DFT's relaxation, 7 runs (28 atoms): 11 to 14 s each on 4 vCPUs (AMD EPYC), summing to 92 s.", "VASP, MS2 relaxation in a fixed cell for the elastic constants, 7 runs (28 atoms, 105 k-points): from 15 min (2 steps) to 63 min (6 steps) on 16 vCPUs, summing to 4.9 h.", "Together these used 79 vCPU-hours."]}}